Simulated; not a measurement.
{"formula": "CaYPd4Al2", "space_group": "P-6m2", "property": "vacancy", "of": {"defect": "Ca vacancy", "charge": 0}, "method": {"name": "r²SCAN supercell, relaxed in a fixed cell", "program": "dft", "known_error": "In 25 pure metals the vacancy's energy was 0.3 eV from the measured one on average and up to 1.1 eV off; no alloy or metallic compound was checked, and of magnetic compounds only two oxides, whose O vacancies were 0.3 and 0.9 eV too high."}, "notes": ["It is in a supercell of 56 atoms that repeats every 10.3 Å.", "In the compound the chemical potential of Ca is at most its element's, and wherever it is lower, the vacancy costs less by as much."], "values": {"formation_energy_with_its_atom_put_in_its_element_eV": 3.28, "the_same_with_no_atom_moved_eV": 3.31, "element_as": "fcc Ca (space group Fm-3m)", "change_of_net_moment_muB": 0.0}, "structure": {"cell": {"a": 4.332, "c": 9.39}, "sites": [["Ca", "1a", 0, 0, 0], ["Y", "1d", "1/3", "2/3", 0.5], ["Pd", "2g", 0, 0, 0.3296], ["Pd", "2h", "1/3", "2/3", 0.1854], ["Al", "2i", "2/3", "1/3", 0.254]], "relaxed_in": "r²SCAN", "starting_structure": "a calculated one from the Open Quantum Materials Database"}, "ground_state": {"method": "r²SCAN", "program": "dft", "energy_above_hull_meV_per_atom": 31, "magnetic_order": "none"}, "notes_on_the_results": {"notes": ["Relaxing moves the nearest atoms: 8 Pd by 0.03 Å inwards; 6 Al by 0.01 Å inwards.", "A learned potential (PET-OMat) gave DFT its first guess. It also pushed the atoms around this vacancy to look for other minima, and the lowest that it reached in that way led DFT to a higher form. Also relaxed: the same site from a pushed guess, 0.33 eV higher (its largest move is Pd's 2.15 Å and its shortest new contact is Pd–Pd at 2.88 Å). That comparison is only on the relaxation's coarser k-points."]}, "run_times": {"this_property": ["The learned potential PET-OMat, relaxations of a supercell with a vacancy (55 atoms, 1 defect position): 50 s on 16 vCPUs (AMD EPYC).", "r²SCAN relaxation in a fixed cell, 3 runs (3×3×3 k-mesh, 4 steps): from 60 s (56 atoms) to 5.0 min (55 atoms) on 16 vCPUs, summing to 7.2 min.", "r²SCAN single point, 7 runs: from 35 s (8 atoms, 1,050 k-points) to 4.3 min (55 atoms, 150 k-points) on 16 vCPUs, summing to 17 min.", "r²SCAN single point (8 atoms, 189 k-points): 41 s on 4 vCPUs (Intel Xeon).", "Together these used 6.7 vCPU-hours.", "Its runs, timed or not, include those on the perfect crystal, but not any shared ones behind its element's energy."]}}